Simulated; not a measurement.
{"formula": "C16H12O2S", "space_group": "P-1", "property": "orbital make-up of the electronic states", "method": {"name": "r²SCAN+rVV10, with Löwdin's projections of the states", "program": "our DFT code", "known_error": "In our tests on 61 crystals, our DFT code and VASP agreed within 0.05 eV on a centre and 1 point on a share nine times in ten, but another choice of orbitals often changes a share by 10 to 60% of itself, and typically moves a centre by 0.1 eV, or by 0.3 for an early metal's d and 0.7 for a metal's p."}, "notes": ["Our DFT code projects the states on free atoms' orbitals, made orthogonal by Löwdin's method, and our own script averages over energy, so counts and shares are approximate.", "A shell's centre is the mean energy of the middle 80% of its filled states, over all its element's atoms, and its marks are the means around their 10% and 90% points. Its count includes its share of the bonds, so a formally empty shell has one too.", "Energies are from the valence-band top, and states are counted down to −12 eV. A shell may have gaps between its marks, so its centre is a mean and needn't be a level. Weight in a distant band can pull a mark far out, and the centre too.", "The shares of the highest filled and the lowest empty state are means over any states that are degenerate with them. Those within 0.3 eV can differ, since a flatter band nearby can outweigh that state.", "The rest of the states lies in shells that aren't named, such as most elements' outer s, or in no orbital, as between the atoms.", "The remaining notes are on the crystal's structure and ground state.", "In a crystal of molecules, the gap in r²SCAN+rVV10 was typically 35 to 45% narrower than by G₀W₀ in our tests."], "caution": "Some of these results are doubtful; see the notes after them.", "structure": {"cell": {"a": 7.509, "b": 9.372, "c": 9.352, "alpha": 86.83, "beta": 75.39, "gamma": 70.28}, "sites": [["C", "2i", 0.0133, 0.0715, 0.2965], ["C", "2i", 0.0588, 0.2642, 0.4907], ["C", "2i", 0.1171, 0.6973, 0.5501], ["C", "2i", 0.137, 0.7945, 0.6477], ["C", "2i", 0.1868, 0.0341, 0.3395], ["C", "2i", 0.2092, 0.1305, 0.4363], ["C", "2i", 0.2052, 0.5447, 0.157], ["C", "2i", 0.2176, 0.6876, 0.1449], ["C", "2i", 0.2317, 0.3061, 0.0455], ["C", "2i", 0.2415, 0.4542, 0.0304], ["C", "2i", 0.2646, 0.7466, 1.0048], ["C", "2i", 0.2712, 0.2154, 0.9235], ["C", "2i", 0.2935, 0.5107, 0.886], ["C", "2i", 0.3019, 0.6607, 0.8788], ["C", "2i", 0.3237, 0.2702, 0.7815], ["C", "2i", 0.3357, 0.4135, 0.7624], ["H", "2i", -0.0087, -0.0018, 0.2219], ["H", "2i", 0.0789, 0.3382, 0.5658], ["H", "2i", 0.1712, 0.4964, 0.2644], ["H", "2i", 0.1923, 0.7545, 0.2432], ["H", "2i", 0.1944, 0.2656, 0.1561], ["H", "2i", 0.2373, 0.5954, 0.505], ["H", "2i", 0.2757, 0.8591, 0.994], ["H", "2i", 0.2647, 0.1015, 0.9345], ["H", "2i", 0.3058, 0.9307, 0.2969], ["H", "2i", 0.3458, 0.1016, 0.4679], ["H", "2i", 0.3572, 0.1973, 0.6854], ["H", "2i", 0.3835, 0.4492, 0.6519], ["O", "2i", 0.3715, 0.8933, 0.7422], ["O", "2i", 0.4883, 0.3544, 0.3978], ["S", "2i", 0.3534, 0.7506, 0.7088]], "relaxed_in": "r²SCAN+rVV10", "starting_structure": "a measured one from the Crystallography Open Database"}, "values": {"filled_shells": {"C 2p": {"electrons_per_atom": 2.9, "centre_eV": -4.62, "lower_mark_eV": -9.3, "upper_mark_eV": -1.1}, "H 1s": {"electrons_per_atom": 0.7, "centre_eV": -5.75, "lower_mark_eV": -9.7, "upper_mark_eV": -3.1}, "O 2p": {"electrons_per_atom": 4.8, "centre_eV": -3.54, "lower_mark_eV": -7.0, "upper_mark_eV": -1.9}, "S 3p": {"electrons_per_atom": 1.6, "centre_eV": -7.15, "lower_mark_eV": -10.2, "upper_mark_eV": -4.4}}, "shares_within_0.3_eV_of_the_valence_band_top_percent": {"C 2p": 98, "O 2p": 1, "the rest": 1}, "shares_within_0.3_eV_of_the_conduction_band_bottom_percent": {"C 2p": 89, "S 3p": 2, "O 2p": 2, "the rest": 6}, "shares_of_the_highest_filled_state_percent": {"C 2p": 98, "O 2p": 1, "the rest": 1}, "shares_of_the_lowest_empty_state_percent": {"C 2p": 89, "S 3p": 2, "O 2p": 2, "H 1s": 1, "the rest": 6}}, "ground_state": {"method": "r²SCAN+rVV10", "program": "our DFT code", "energy_above_hull_meV_per_atom": 203, "magnetic_order": "none"}, "notes_on_the_results": {"notes": ["What a shell has below the lowest energy that is counted, as in the 2s bands of N, O and F, is left out, so its count can be short. That limit may run through a band here, so the marks and centres of S 3p may depend on it.", "The remaining notes are on the crystal's structure and ground state.", "Its volume ends 7% smaller than in the measured structure from which it began. The calculation leaves out thermal and zero-point expansion."]}, "run_times": {"this_property": ["Our DFT code, r²SCAN+rVV10 single point with density of states (62 atoms, 36 k-points, 336-point k-mesh for the density of states): 2.8 min on 16 vCPUs (Intel Xeon)."]}}